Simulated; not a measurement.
{"formula": "LiTi2O4", "space_group": "Fd-3m", "property": "the elastic constants, and the bulk, shear and Young's moduli, in a hybrid", "method": {"name": "small strains in a hybrid, starting from the crystal as relaxed in r²SCANh", "program": "dft", "run_in": "r²SCANh", "in_general": "The crystal is strained slightly along each independent direction, in the hybrid that relaxed it and its own magnetic order. Each cell's atoms are relaxed on a coarse k-mesh, and r²SCAN's change of stress on a fine one corrects for that, except in a magnetic or correlated insulator, or where a strain nearly closes r²SCAN's gap. The moduli are Hill's means at 0 K. The DFT code relaxes the crystal and each strained cell's atoms, and gives the stresses. Our own scripts combine them and fit the constants.", "caveats": ["Those differ slightly, which adds to the error of any difference between the runs, and can by itself fail a check."]}, "caution": "Some of these results are doubtful; see the notes after them.", "structure": {"origin_choice": 2, "cell": {"a": 8.376}, "sites": [["Li", "8a", 0.125, 0.125, 0.125], ["Ti", "16d", 0.5, 0.5, 0.5], ["O", "32e", 0.2627, 0.2627, 0.2627]], "relaxed_in": "r²SCANh", "starting_structure": "a measured one from the Crystallography Open Database"}, "values": {"bulk_modulus_in_GPa": 137, "shear_modulus_in_GPa": 64, "Young's_modulus_in_GPa": 166}, "notes_on_the_results": {"notes": ["The DFT code strained the relaxed crystal in r²SCANh. Its largest moment is 0.34 μB. Its stresses are corrected for a coarse k-mesh by runs of r²SCAN. r²SCAN has next to no gap there, so that correction is rough. With unscreened exchange a metal's shear constants may be further off.", "Elastic constants in GPa (atoms relaxed under strains of about 2%): C₁₁ = 210, C₁₂ = 101, C₄₄ = 71.5.", "A polycrystal, by Hill's mean: bulk modulus 137 GPa, shear modulus 64.0 GPa, Young's modulus 166 GPa, Poisson's ratio 0.30.", "With 125 k-points on the coarse mesh in place of 64, the bulk and shear moduli are 136 and 65.2 GPa, and single strains' stiffnesses move by up to 2%.", "Held at the hybrid's lattice and not its own, and with its atoms relaxed, r²SCAN gives a bulk modulus of 142 GPa and a shear modulus of 74.1 GPa."], "on_the_method": {"caveats": ["The DFT code strained the relaxed crystal in r²SCANh. Its largest moment is 0.34 μB. Its stresses are corrected for a coarse k-mesh by runs of r²SCAN.", "r²SCAN has next to no gap there, so that correction is rough. With unscreened exchange a metal's shear constants may be further off.", "With 125 k-points on the coarse mesh in place of 64, the bulk and shear moduli are 136 and 65.2 GPa, and single strains' stiffnesses move by up to 2%."]}}, "run_times": {"this_calculation": ["r²SCAN relaxation in a fixed cell for the elastic constants, 5 runs (14 atoms, 10×10×10 k-mesh, spin-polarised): from 14 s (3 steps) to 4.2 min (5 steps) on 16 vCPUs, summing to 11 min.", "r²SCANh relaxation in a fixed cell for the elastic constants, 3 runs (14 atoms, 4×4×4 k-mesh, spin-polarised): from 73 s (2 steps) to 4.4 min (4 steps) on 16 vCPUs (AMD EPYC), summing to 9.4 min.", "r²SCAN single point for the elastic constants, 10 runs (14 atoms, spin-polarised): from 8 s (4×4×4 k-mesh) to 17 s (5×5×5 k-mesh) on 4 vCPUs (AMD EPYC), summing to 2.2 min.", "r²SCAN single point for the elastic constants, 3 runs (14 atoms, 10×10×10 k-mesh, spin-polarised): 12 to 25 s each on 16 vCPUs (AMD EPYC), summing to 59 s.", "r²SCANh single point for the elastic constants, 2 runs (14 atoms, 5×5×5 k-mesh, spin-polarised): 3.8 to 6.7 min each on 16 vCPUs.", "Together these used 8.7 vCPU-hours."]}}